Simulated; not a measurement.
{"formula": "LaPt3As", "space_group": "P4/nmm", "property": "band gap", "method": {"name": "HSE06, without phonons or spin–orbit coupling, but for the values that name the coupling", "program": "dft", "known_error": "In our tests HSE06 closed several narrow gaps, of up to 0.3 eV, and an optical one of 0.75 eV. A zero can also be false where the real crystal has a lower symmetry."}, "values": {"band_gap_eV": 0.0, "band_gap_with_spin_orbit_eV": 0.0}, "structure": {"origin_choice": 2, "cell": {"a": 5.828, "c": 5.694}, "sites": [["La", "2a", 0.75, 0.25, 0], ["Pt", "2c", 0.25, 0.25, 0.1617], ["Pt", "4e", 0, 0, 0.5], ["As", "2c", 0.25, 0.25, 0.7415]], "relaxed_in": "r²SCAN", "starting_structure": "a calculated one, made by putting other elements into a structure from the Materials Project or the Crystallography Open Database and relaxing it with the learned potential PET-OMat"}, "ground_state": {"method": "r²SCAN", "program": "dft", "energy_above_hull_meV_per_atom": 36, "band_gap_eV": 0.0, "band_gap_with_spin_orbit_eV": 0.0, "magnetic_order": "none"}, "notes_on_the_results": {"notes": ["When HSE06 is made self-consistent with spin–orbit coupling, there is still no gap."]}, "run_times": {"this_property": ["HSE06 single point with band energies (10 atoms, 5×5×5 k-mesh, bands at 11 k-points): 40 s on 16 vCPUs (AMD EPYC).", "r²SCAN+SOC single point with band energies (10 atoms, 128 k-points, with a search for the band edges over many further k-points): 16 s on 16 vCPUs (AMD EPYC).", "HSE06+SOC single point with band energies (10 atoms, 5×5×5 k-mesh, bands at 4 k-points): 3.5 min on 32 vCPUs (AMD EPYC).", "Together these used 2.1 vCPU-hours."]}}